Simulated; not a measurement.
{"film": "amorphous In–Ga oxide (In:Ga = 2:1)", "defect": "an oxygen vacancy", "method": "Plane-wave PAW DFT in VASP 6.6.1, with the potentials In_d, Ga_d_GW, Zn, O and H, at 450 eV, in a periodic amorphous cell of about 72 metal atoms, made self-consistent at the one k-point (¼, ¼, ¼). Each run begins with a rough one in PBEsol, which in a charged cell gives a BRMIX warning, as it starts from neutral atoms. Every run is a single point at a structure that r²SCAN relaxed in our DFT code, in a cell that a learned potential had quenched. A defect's structure is a minimum from a search about one site. It needn't be the lowest there, nor its charge the stable one. The cell has one defect for about 100 O, and a uniform background cancels any charge. Its O are matched to the perfect film's by the least movement, which also names any vacant site, and a distance from the defect is from the nearest of that site and its H. The O K edge is the absorption of X-rays by one O's 1s electron, in the dipole approximation, as the mean of three polarisations. The cell is made self-consistent, without spin, with a whole 1s electron or half of one taken from that O and from the cell, in the meta-GGA r²SCAN or LAK. With that density held, the empty levels are found at four special k-points. A line's energy is its level, plus the cost in total energy of the whole hole in the same functional, plus one constant for each method, which puts crystalline ZnO's highest peak at 537.6 eV, the median of seven published spectra, which span 1.1 eV. Lines are Gaussians, 1 eV wide at half height, and there are no vibrations or excitations of a second electron. Everything is for 528 to 548 eV. The edge is where the cross-section first reaches 0.25 Mb, the mean energy is weighted by it, and a peak is a maximum that stands out by 3% of the highest. An initial-state shift is the depth of r²SCAN's 1s level with no hole, less the mean in the perfect cell. For that, the levels of the half of the atoms that lie furthest from the defect are aligned with the perfect cell's. The O is the hydroxyl's, or at a vacancy the one within 4 Å whose level the vacancy changes most, up or down. It's compared with the O at the same site of the perfect film. A film's spectrum would be the mean over all its O. In, Ga and Zn count as bonded to O within 2.65, 2.35 and 2.5 Å, and to H within 2.45, 2.2 and 2.25, and H to O within 1.3.", "film's_making": "The film is modelled by 8 cubic, periodic and stoichiometric cells of 180 atoms, with no surface and no hydrogen of their own. A learned potential cooled each from a melt, at 10 K/ps from 1,900 to 700 K, at no pressure. r²SCAN relaxed the cells to zero pressure, though a cube keeps a shear stress of about 1 GPa, and aged them: it put a vacancy (neutral, and +2) or a proton at each O, or a hydride beside each metal atom, relaxed, undid that and relaxed again, and kept any form that was over 0.04 eV lower with no O–O or metal–metal bond. A wider search can still find lower ones. A sputtered or ALD film isn't made so, and its structure may differ.", "known_errors": "At three sites in r²SCAN with a whole hole, a 3×3×3 mesh in place of the four k-points changed the cross-section by 1% on average, and moved the edge and peaks by at most 0.1 eV, though a faint peak can come or go. No larger cell was tried, and no second code has repeated a spectrum.", "lab_check": "Six measured peaks of crystalline β-Ga₂O₃, In₂O₃ and Mg(OH)₂ were compared with our nearest ones. On the scale that we had fixed beforehand, from the highest peaks of ZnO and MgO, r²SCAN's with a whole hole were 1.0 eV off on average, or 30% of the peaks' spacing, which misses our bar of 15%. That matched different peaks of MgO, so after seeing the spectra we set the scale here on ZnO alone. On it the miss is 0.5 eV (15%) with a whole hole in either functional, which is no fresh test. Half a hole does as well on the oxides, but gives no separate first peak in the hydroxide. The heights weren't checked, and we found no measured spectrum of a film like these or of a defect.", "series": "O K edges: oxygen vacancies in amorphous In–Ga oxide (In:Ga = 2:1)", "cell": {"name": "cell 1, site 125", "atoms_with_no_defect": "In48 Ga24 O108", "side_Å": 13.25, "film's_density_g/cm³": 6.44}, "charge": "0", "metals_about_the_vacant_site_in_the_perfect_film": "InGa2", "atoms_within_4_Å_of_the_defect_or_described_below,_by_their_numbers_in_this_cell,_xyz_in_Å": "the vacant site: 0.00 0.00 0.00; In 45: -0.50 1.16 -1.20; Ga 67: 0.75 0.56 1.52; O 123: -1.19 -0.86 -1.57; Ga 54: 0.30 -1.96 -1.51; O 98: 0.94 -2.71 0.01; O 162: 2.33 -0.51 1.64; O 173: -2.79 1.43 -0.64; O 168: 1.66 -1.15 -2.53; O 93: -0.06 0.15 3.26; O 178: -0.75 3.14 -0.59; Ga 57: 2.50 -2.10 0.73; In 21: -3.31 -0.56 0.00; O 74: 1.58 2.12 2.11; O 145: -1.23 2.57 1.93; O 114: 2.61 2.02 -1.35; Ga 62: 2.60 0.54 -2.44; Ga 66: -2.23 2.82 0.45; O 137: -1.26 1.40 -3.19; O 118: -2.71 -2.54 0.07; O 141: -3.26 0.54 1.92", "about_this_form": ["In r²SCAN this form's highest filled level lies 0.3 to 0.7 eV under the conduction edge. ", "The perfect film here is a lower form of the cell, to which the search for this defect led.", "The film doesn't go back once this defect is undone, so its changes include a lasting rearrangement."], "O": "atom 168", "is": "the most changed O within 4 Å", "neighbours_(and_how_many_O_each_metal_has)": "Ga at 1.89 Å (4 O), Ga at 1.94 Å (4 O), In at 2.39 Å (6 O)", "from_the_defect_Å": 3.24, "in_the_perfect_film": "Ga at 1.86 Å (4 O), In at 2.16 Å (6 O), In at 2.16 Å (6 O)", "moved_from_there_Å": 0.49, "initial-state_shift_in_r²SCAN_eV": 0.68, "of_which_the_change_from_the_perfect_film_eV": 0.86, "absorption_in_the_perfect_film": {"cross-section_in_Mb_at_every_0.5_eV_from_528_eV": {"r²SCAN, whole hole": "0.00 0.00 0.00 0.00 0.01 0.05 0.13 0.27 0.51 0.85 1.10 0.98 0.72 0.56 0.44 0.47 0.59 0.62 0.62 0.73 0.82 0.78 0.67 0.53 0.46 0.46 0.48 0.45 0.39 0.36 0.43 0.52 0.51 0.44 0.43 0.46 0.49 0.51 0.49 0.43 0.36", "r²SCAN, half a hole": "0.00 0.00 0.00 0.01 0.03 0.08 0.16 0.28 0.45 0.76 1.08 1.11 0.92 0.64 0.52 0.63 0.74 0.69 0.67 0.79 0.94 0.95 0.81 0.67 0.59 0.58 0.58 0.52 0.44 0.46 0.57 0.61 0.56 0.51 0.53 0.57 0.59 0.58 0.54 0.46 0.40", "LAK, whole hole": "0.00 0.00 0.00 0.00 0.02 0.06 0.15 0.29 0.53 0.84 1.03 0.92 0.71 0.55 0.45 0.49 0.58 0.58 0.58 0.70 0.78 0.74 0.64 0.52 0.44 0.45 0.48 0.45 0.39 0.37 0.43 0.51 0.50 0.45 0.43 0.46 0.48 0.50 0.48 0.42 0.35"}, "peaks_in_eV_(and_Mb)": {"r²SCAN, whole hole": "533.1 (1.10), 538.0 (0.82), 541.0 (0.48), 543.7 (0.53), 546.5 (0.51)", "r²SCAN, half a hole": "533.2 (1.13), 536.0 (0.74), 538.2 (0.97), 543.4 (0.61), 546.0 (0.59)", "LAK, whole hole": "533.0 (1.04), 538.0 (0.78), 541.0 (0.48), 543.7 (0.52), 546.5 (0.50)"}, "edge_eV": {"r²SCAN, whole hole": 531.44, "r²SCAN, half a hole": 531.38, "LAK, whole hole": 531.38}, "mean_energy_eV": {"r²SCAN, whole hole": 538.79, "r²SCAN, half a hole": 538.93, "LAK, whole hole": 538.79}}, "absorption_with_the_defect": {"cross-section_in_Mb_at_every_0.5_eV_from_528_eV": {"r²SCAN, whole hole": "0.00 0.00 0.00 0.00 0.00 0.00 0.03 0.13 0.33 0.57 0.83 1.16 1.28 1.07 0.86 0.68 0.62 0.60 0.59 0.59 0.62 0.67 0.61 0.52 0.46 0.43 0.42 0.43 0.40 0.38 0.39 0.39 0.39 0.42 0.45 0.41 0.36 0.36 0.39 0.43 0.43", "r²SCAN, half a hole": "0.00 0.00 0.00 0.00 0.00 0.02 0.08 0.22 0.38 0.50 0.72 1.10 1.24 1.15 1.06 0.97 0.84 0.76 0.74 0.75 0.82 0.82 0.71 0.60 0.54 0.52 0.54 0.53 0.50 0.48 0.47 0.47 0.49 0.52 0.50 0.44 0.41 0.43 0.46 0.46 0.47", "LAK, whole hole": "0.00 0.00 0.00 0.00 0.00 0.00 0.03 0.14 0.34 0.59 0.84 1.15 1.26 1.04 0.83 0.66 0.60 0.58 0.57 0.57 0.59 0.63 0.57 0.49 0.44 0.42 0.41 0.42 0.40 0.38 0.39 0.39 0.38 0.41 0.43 0.40 0.36 0.35 0.39 0.42 0.42"}, "peaks_in_eV_(and_Mb)": {"r²SCAN, whole hole": "533.9 (1.29), 538.5 (0.67), 545.0 (0.45)", "r²SCAN, half a hole": "533.9 (1.24), 538.2 (0.84), 544.6 (0.52)", "LAK, whole hole": "533.8 (1.27), 538.5 (0.63), 545.0 (0.43)"}, "edge_eV": {"r²SCAN, whole hole": 531.81, "r²SCAN, half a hole": 531.59, "LAK, whole hole": 531.78}, "mean_energy_eV": {"r²SCAN, whole hole": 538.5, "r²SCAN, half a hole": 538.64, "LAK, whole hole": 538.47}}, "change_from_the_perfect_film_eV": {"edge": {"r²SCAN, whole hole": 0.38, "r²SCAN, half a hole": 0.21, "LAK, whole hole": 0.41}, "mean energy": {"r²SCAN, whole hole": -0.29, "r²SCAN, half a hole": -0.29, "LAK, whole hole": -0.31}}, "run_times": ["r²SCAN ground state, with core levels and field gradients, in VASP, 2 runs (179 to 180 atoms): 617 to 1,116 s each on 16 vCPUs (AMD EPYC, Intel Xeon).", "r²SCAN single point with a core hole, and its absorption at that density, in VASP, 2 runs (179 to 180 atoms): 2,261 to 2,768 s each on 16 vCPUs (AMD EPYC).", "r²SCAN single point with half a core hole, and its absorption at that density, in VASP, 2 runs (179 to 180 atoms): 2,395 to 2,610 s each on 16 vCPUs (Intel Xeon).", "LAK single point with a core hole, and its absorption at that density, in VASP, 2 runs (179 to 180 atoms): 2,578 to 2,604 s each on 16 vCPUs (AMD EPYC, Intel Xeon).", "LAK ground state, with core levels and field gradients, in VASP, 2 runs (179 to 180 atoms): 795 to 1,032 s each on 16 vCPUs (Intel Xeon)."]}